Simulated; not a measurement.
{"material": "amorphous SiO₂/largely crystalline HfO₂ with an oxide layer of U, at 10.9×10¹⁴ cations/cm²", "family": "thinner and thicker dipole layers between amorphous silica and largely crystalline hafnia", "design": {"dopant": "U", "codopant": null, "share": 50, "cations": 12}, "added_cations_1e14_per_cm2": {"U": 10.88}, "method": "Learned potentials made this structure. NEP89 quenched the two films, and PET-MAD relaxed them, and then, with every mass set to 25 u, melted the middle of the stack at 5000 K, held it at 3200 K for 4.5 ps, cooled it to 1400 K in 9 ps and then to 100 K, and relaxed it. r²SCAN at 500 eV (PAW, Γ point, dipole correction) then relaxed it for up to 12 steps, towards 0.12 eV/Å. Atoms tagged 0 stayed where the potentials put them, and those tagged 2 moved as one body. The undoped stacks' and crystalline oxides' values were calculated beforehand in the DFT code, with the same PAW files. A threshold shift is the vacuum step of a blank, which is the same stack with a layer of HfO₂, less this stack's. The blank's layer has as many cations as this one. What HSE06 adds to the blank is taken from a blank with eight. No cell was tested for whether bonds still join the silica to the hafnia.", "check_against_measurements": "At this dose the method failed its check. With La, Al and Y, mean shifts from the blank were 0.37 V off, where predicting no shift gives 0.29, though the three came out in the measured order. From the stack with no layer, which wasn't the check's zero, they were 0.20 V off. The measured values were interpolated or scaled from other doses, and the other elements and quantities are unchecked at this one. No measured shift was compared for U.", "limits": "There is no silicon channel, gate metal or fixed charge, and the layer was put at the interface by hand. The potentials have no explicit long-range electrostatics. PET-MAD's energies favour large dipoles more than r²SCAN's do, so it probably exaggerates differences between layers. The slab's free faces can set its gap. The melt's height is fixed by an assumed volume for each oxide, which the added thickness mostly repeats.", "note": "This is one small glass. Its step scatters from glass to glass by 0.6 to 1.2 V, depending on the layer, so only the mean of many is a prediction. A state's shares are as the DFT code divides it among the atoms, and another division would give other shares.", "zero_of_the_shifts": "The blank only adds HfO₂ to HfO₂, which should shift nothing, yet its vacuum step lies 0.41 ± 0.05 V from that of the stack with no layer, for an unknown cause. So the zero of these shifts is unsure by about that much, and those from the blank were mostly more negative than the measured ones. This layer's mean shift is negative from the blank and positive from the stack with no layer, so the calculation doesn't show which way it moves a threshold.", "threshold_shift_of_all_cells_V": {"mean": -0.301, "standard_error": 0.068, "cells": 117, "mean_from_the_stack_with_no_layer": 0.096}, "r2SCAN": {"vacuum_step_hafnia_less_silica_eV": -1.794, "slab_gap_eV": 1.166, "highest_filled_state_shares": {"O": 0.96, "Si": 0.03, "Hf": 0.01, "U": 0.0}, "lowest_empty_state_shares": {"O": 0.09, "Si": 0.0, "Hf": 0.0, "U": 0.91}, "threshold_shift_V": -0.076, "largest_force_left_eV_per_angstrom": 0.516, "dopants": {"U": {"effective_coordination_number": 3.78, "oxygen_bond_angstrom": 1.959, "share_of_its_oxygens_on_Si": 0.14, "share_of_its_oxygens_on_Hf": 0.43}}, "Si_O_Si_bridges": 41, "oxygens_on_one_Si": 14, "O_O_bonds": 0}, "structure_from_the_learned_potentials": {"cell_angstrom": [10.5, 10.5, 32.0], "elements": "O Si Si O Si Si O O O O O O O O Si Si O Si O O Si O Si O O O O O O O O O Si Si Si Si O Si O O O O O O O O O Si Si Si O O Si O Si Si Si O O Si O Si O O O O O O O O Si O O O O Hf O Hf Hf O O Hf O O Hf O O O O O O O O O Hf O O O O Hf Hf O Hf Hf Hf O O Hf O Hf O O Hf Hf Hf O Hf O Hf Hf O Hf O O O O O O O O O O O O Hf O O Hf O O Hf Hf O O O O O O U U O O O U U O O O O O O U U O O O O O U O O U O O O O O O U O O O O O O O U U U O O O", "tags": "001111010100100111101010100001111000001110011111100001000101111000001001212112212111211222221112121212211222212222211212111111122121111222211212111111111111111111111111111111111111111111111111", "positions_angstrom": [[3.792, 8.636, 7.401], [7.759, 6.128, 5.668], [9.456, 1.08, 9.064], [10.472, 5.627, 12.023], [10.329, 8.83, 8.567], [1.353, 9.459, 11.276], [2.529, 9.743, 5.472], [3.998, 5.021, 9.553], [0.84, 8.974, 7.275], [9.582, 7.412, 8.616], [9.82, 1.981, 7.803], [0.315, 0.647, 5.783], [0.766, 8.968, 9.872], [5.934, 2.507, 5.377], [5.158, 8.145, 8.142], [5.158, 0.328, 13.131], [2.78, 8.671, 11.427], [3.179, 1.216, 8.783], [3.788, 3.783, 14.111], [5.305, 6.587, 7.76], [0.222, 1.547, 11.511], [7.894, 6.068, 7.279], [2.81, 4.071, 10.106], [7.062, 10.428, 5.332], [6.228, 3.107, 9.54], [6.581, 5.103, 5.22], [7.075, 1.338, 7.529], [5.059, 8.904, 5.094], [7.426, 7.683, 5.259], [4.947, 8.431, 9.712], [3.312, 0.072, 9.935], [6.136, 0.772, 10.169], [0.02, 4.675, 10.689], [0.003, 4.905, 5.807], [1.467, 10.311, 6.556], [2.9, 5.617, 5.601], [6.392, 8.9, 7.399], [5.436, 4.038, 5.685], [3.074, 3.755, 11.654], [8.269, 3.545, 12.787], [8.478, 1.838, 10.062], [0.161, 3.307, 5.653], [8.515, 2.015, 5.48], [1.44, 4.93, 9.946], [9.483, 1.138, 12.504], [0.289, 1.013, 9.973], [2.72, 2.651, 9.359], [9.43, 2.602, 16.053], [6.058, 1.666, 8.799], [7.073, 1.446, 5.911], [10.377, 5.223, 7.405], [4.625, 1.343, 8.109], [3.629, 8.592, 5.765], [9.251, 5.038, 9.685], [6.535, 8.962, 5.76], [9.963, 1.967, 6.183], [4.356, 5.309, 8.025], [4.736, 4.911, 17.869], [9.2, 5.596, 5.085], [4.183, 3.139, 12.656], [1.387, 0.439, 11.967], [4.114, 9.385, 10.729], [9.226, 10.032, 8.579], [1.372, 5.433, 5.133], [4.016, 4.548, 5.014], [2.956, 5.472, 7.226], [5.168, 4.098, 7.3], [2.117, 0.875, 7.63], [9.97, 5.527, 18.245], [3.246, 7.139, 5.193], [9.157, 5.873, 8.258], [5.02, 9.684, 12.008], [4.333, 7.454, 26.986], [1.655, 2.656, 19.269], [0.835, 10.268, 26.942], [7.748, 8.095, 21.096], [4.347, 9.076, 23.308], [0.835, 3.648, 25.451], [4.335, 8.9, 25.464], [0.375, 10.104, 17.604], [6.087, 5.063, 24.97], [2.663, 4.846, 22.89], [7.77, 9.172, 23.216], [7.921, 9.482, 19.391], [4.334, 3.647, 25.454], [2.229, 1.254, 22.305], [10.412, 1.074, 20.345], [6.087, 10.313, 24.98], [0.834, 5.013, 26.926], [7.832, 10.267, 26.941], [7.837, 5.014, 26.927], [2.585, 5.062, 24.971], [7.857, 2.522, 15.718], [7.295, 4.177, 18.012], [2.607, 9.994, 22.889], [7.832, 2.21, 26.982], [6.057, 7.598, 14.584], [7.832, 7.454, 26.985], [2.563, 8.554, 21.412], [6.084, 6.309, 26.556], [6.97, 2.325, 11.25], [4.332, 2.208, 26.985], [0.835, 8.901, 25.467], [0.966, 2.418, 21.394], [5.73, 9.074, 15.971], [2.585, 2.533, 25.169], [9.585, 7.787, 25.175], [7.834, 8.9, 25.465], [9.583, 10.313, 24.985], [5.966, 4.985, 22.733], [6.084, 7.786, 25.174], [2.584, 10.314, 24.982], [9.584, 6.308, 26.557], [9.583, 1.066, 26.566], [2.584, 6.309, 26.556], [9.772, 1.858, 22.672], [9.732, 4.964, 22.609], [0.834, 2.21, 26.981], [4.064, 4.048, 19.722], [6.084, 1.062, 26.563], [6.445, 6.87, 22.139], [4.553, 7.857, 21.675], [4.285, 6.734, 19.835], [9.493, 9.313, 21.392], [0.853, 3.748, 23.296], [7.089, 1.276, 18.315], [4.093, 6.202, 22.676], [9.583, 2.534, 25.171], [4.338, 10.266, 26.938], [7.318, 6.018, 12.894], [4.335, 5.013, 26.927], [1.14, 6.166, 22.427], [10.261, 4.09, 20.847], [5.551, 4.337, 20.924], [0.575, 7.901, 21.599], [9.585, 5.062, 24.969], [6.082, 2.534, 25.17], [7.833, 3.649, 25.452], [2.585, 7.788, 25.174], [4.391, 3.8, 23.418], [9.79, 10.026, 19.387], [2.584, 1.064, 26.564], [7.873, 4.227, 23.141], [0.834, 7.454, 26.985], [10.07, 1.28, 15.333], [1.354, 2.613, 13.39], [5.644, 3.674, 12.285], [0.352, 8.273, 19.558], [8.833, 5.109, 13.678], [0.672, 4.139, 18.658], [0.439, 8.571, 12.352], [4.111, 6.631, 12.706], [4.845, 2.451, 18.867], [8.63, 0.386, 22.822], [8.527, 0.26, 14.158], [7.831, 6.738, 19.549], [2.793, 8.54, 18.106], [1.484, 8.344, 14.863], [10.137, 3.86, 15.208], [9.261, 6.785, 21.901], [5.934, 8.856, 20.664], [7.991, 6.438, 17.674], [1.283, 7.116, 13.379], [2.358, 5.219, 19.055], [7.473, 10.046, 15.727], [4.881, 10.216, 14.584], [4.419, 0.325, 20.582], [3.999, 7.243, 16.05], [6.108, 3.111, 17.076], [8.193, 5.782, 15.965], [1.544, 6.56, 16.982], [3.986, 6.886, 17.919], [9.826, 6.649, 14.281], [6.651, 1.011, 12.972], [8.433, 9.164, 13.326], [5.182, 9.888, 17.748], [2.691, 3.737, 21.246], [9.388, 7.98, 17.066], [5.869, 0.397, 19.472], [0.843, 9.087, 23.301], [7.327, 0.85, 21.483], [4.959, 2.184, 16.09], [6.064, 4.792, 15.18], [2.152, 3.748, 16.685], [9.899, 2.757, 17.585], [1.889, 5.548, 14.251], [0.902, 8.278, 17.227], [5.255, 5.892, 13.918], [1.837, 3.311, 14.953], [4.104, 1.526, 12.757], [6.204, 7.46, 17.385], [0.114, 3.158, 11.254]]}, "structure_after_r2SCAN": {"cell_angstrom": [10.5, 10.5, 32.0], "elements": "O Si Si O Si Si O O O O O O O O Si Si O Si O O Si O Si O O O O O O O O O Si Si Si Si O Si O O O O O O O O O Si Si Si O O Si O Si Si Si O O Si O Si O O O O O O O O Si O O O O Hf O Hf Hf O O Hf O O Hf O O O O O O O O O Hf O O O O Hf Hf O Hf Hf Hf O O Hf O Hf O O Hf Hf Hf O Hf O Hf Hf O Hf O O O O O O O O O O O O Hf O O Hf O O Hf Hf O O O O O O U U O O O U U O O O O O O U U O O O O O U O O U O O O O O O U O O O O O O O U U U O O O", "tags": "001111010100100111101010100001111000001110011111100001000101111000001001212112212111211222221112121212211222212222211212111111122121111222211212111111111111111111111111111111111111111111111111", "positions_angstrom": [[3.792, 8.636, 7.401], [7.759, 6.128, 5.668], [9.49, 1.062, 9.063], [10.334, 5.491, 12.062], [10.336, 8.81, 8.568], [1.396, 9.28, 11.298], [2.529, 9.743, 5.472], [3.99, 5.018, 9.562], [0.84, 8.974, 7.275], [9.578, 7.401, 8.624], [9.82, 1.981, 7.803], [0.315, 0.647, 5.783], [0.732, 8.892, 9.908], [5.934, 2.507, 5.377], [5.158, 8.145, 8.142], [5.197, 0.249, 13.174], [2.869, 8.61, 11.324], [3.174, 1.233, 8.776], [3.69, 3.606, 14.135], [5.305, 6.587, 7.76], [0.238, 1.461, 11.52], [7.894, 6.068, 7.279], [2.802, 4.062, 10.107], [7.062, 10.428, 5.332], [6.266, 3.087, 9.538], [6.581, 5.103, 5.22], [7.075, 1.338, 7.529], [5.059, 8.904, 5.094], [7.426, 7.683, 5.259], [5.009, 8.473, 9.703], [3.349, 0.141, 9.978], [6.116, 0.756, 10.172], [-0.018, 4.588, 10.686], [0.003, 4.905, 5.807], [1.467, 10.311, 6.556], [2.9, 5.617, 5.601], [6.392, 8.9, 7.399], [5.436, 4.038, 5.685], [3.059, 3.646, 11.641], [8.202, 3.559, 12.718], [8.507, 1.761, 10.102], [0.161, 3.307, 5.653], [8.515, 2.015, 5.48], [1.431, 4.937, 10.041], [9.494, 1.179, 12.588], [0.331, 0.983, 9.966], [2.696, 2.684, 9.298], [9.528, 2.47, 16.089], [6.057, 1.647, 8.788], [7.073, 1.446, 5.911], [10.377, 5.223, 7.405], [4.625, 1.343, 8.109], [3.629, 8.592, 5.765], [9.245, 4.999, 9.673], [6.535, 8.962, 5.76], [9.963, 1.967, 6.183], [4.356, 5.309, 8.025], [5.003, 4.556, 18.152], [9.2, 5.596, 5.085], [4.126, 3.007, 12.662], [1.294, 0.246, 11.994], [4.165, 9.419, 10.707], [9.247, 10.021, 8.579], [1.372, 5.433, 5.133], [4.016, 4.548, 5.014], [2.956, 5.472, 7.226], [5.168, 4.098, 7.3], [2.117, 0.875, 7.63], [9.83, 5.299, 18.529], [3.246, 7.139, 5.193], [9.157, 5.873, 8.258], [5.043, 9.627, 12.039], [4.428, 7.238, 27.026], [1.737, 2.572, 19.246], [0.931, 10.053, 26.981], [7.842, 7.877, 21.138], [4.436, 8.837, 23.342], [0.93, 3.433, 25.491], [4.431, 8.684, 25.504], [0.418, 9.848, 17.523], [6.183, 4.848, 25.009], [2.74, 4.623, 22.94], [7.927, 8.931, 23.24], [8.042, 9.184, 19.394], [4.43, 3.432, 25.493], [2.229, 1.012, 22.332], [10.534, 0.894, 20.249], [6.182, 10.098, 25.019], [0.93, 4.798, 26.966], [7.928, 10.052, 26.98], [7.932, 4.799, 26.966], [2.681, 4.847, 25.01], [8.007, 2.068, 15.649], [7.505, 3.914, 17.889], [2.704, 9.793, 22.943], [7.928, 1.994, 27.022], [5.57, 7.459, 14.829], [7.928, 7.239, 27.024], [2.655, 8.388, 21.454], [6.179, 6.094, 26.596], [6.96, 2.301, 11.221], [4.428, 1.992, 27.024], [0.93, 8.686, 25.506], [1.025, 2.2, 21.391], [5.825, 9.066, 16.1], [2.681, 2.318, 25.209], [9.68, 7.572, 25.214], [7.93, 8.686, 25.505], [9.679, 10.098, 25.024], [6.044, 4.768, 22.752], [6.179, 7.571, 25.213], [2.68, 10.099, 25.022], [9.679, 6.093, 26.596], [9.678, 0.851, 26.605], [2.68, 6.094, 26.596], [9.874, 1.631, 22.666], [9.83, 4.786, 22.643], [0.93, 1.995, 27.02], [4.128, 3.592, 19.842], [6.18, 0.847, 26.603], [6.518, 6.664, 22.162], [4.639, 7.673, 21.68], [4.327, 6.897, 19.695], [9.62, 9.137, 21.391], [0.916, 3.544, 23.325], [7.285, 1.175, 18.432], [4.152, 5.956, 22.549], [9.679, 2.319, 25.21], [4.434, 10.05, 26.978], [7.086, 5.969, 13.138], [4.431, 4.798, 26.966], [1.225, 5.983, 22.489], [10.394, 3.92, 20.862], [5.627, 4.02, 20.972], [0.7, 7.713, 21.627], [9.681, 4.847, 25.008], [6.178, 2.319, 25.21], [7.929, 3.434, 25.491], [2.681, 7.573, 25.214], [4.479, 3.609, 23.46], [9.901, 9.823, 19.355], [2.68, 0.849, 26.604], [7.972, 4.058, 23.145], [0.93, 7.239, 27.025], [10.416, 1.289, 15.375], [1.386, 2.377, 13.306], [5.586, 3.548, 12.326], [0.568, 8.13, 19.559], [8.731, 5.068, 13.704], [0.726, 4.067, 18.699], [0.634, 8.285, 12.396], [3.656, 6.392, 13.141], [4.945, 2.078, 18.867], [8.828, 0.113, 22.886], [8.551, 0.3, 14.212], [7.643, 6.46, 19.62], [2.973, 8.225, 17.49], [1.532, 7.9, 14.969], [10.011, 3.766, 15.19], [9.374, 6.582, 21.841], [6.067, 8.746, 20.8], [7.876, 6.256, 17.769], [1.32, 6.756, 13.406], [2.635, 4.962, 19.17], [7.627, 9.771, 15.721], [5.008, 10.164, 14.653], [4.597, 0.252, 20.766], [3.827, 5.848, 16.074], [6.21, 2.824, 17.14], [8.087, 5.819, 16.018], [1.434, 6.157, 17.312], [3.955, 6.373, 17.89], [9.759, 6.58, 14.272], [6.694, 0.936, 13.003], [8.767, 9.227, 13.392], [5.353, 9.857, 17.855], [2.761, 3.434, 21.347], [9.413, 7.675, 17.298], [6.05, 0.231, 19.628], [0.915, 8.895, 23.331], [7.545, 0.618, 21.539], [4.99, 1.974, 16.17], [6.152, 4.443, 15.208], [2.05, 3.439, 16.659], [9.941, 2.698, 17.618], [1.544, 5.121, 14.316], [0.938, 7.999, 17.231], [5.09, 5.645, 14.168], [1.747, 2.923, 14.947], [4.084, 1.397, 12.817], [6.027, 7.269, 17.358], [0.128, 3.081, 11.252]]}, "run_times": ["melt and quench of 2 cells with the learned potential PET-MAD, 64 runs (192 atoms): 3,184 to 7,906 s each on 4 vCPUs (AMD EPYC, Intel Xeon).", "r²SCAN relaxation, 128 runs (192 atoms): 1,016 to 10,690 s each on 16 vCPUs (AMD EPYC, Intel Xeon).", "HSE06 single point, 4 runs (192 atoms): 844 to 1,442 s each on 16 vCPUs (AMD EPYC)."]}